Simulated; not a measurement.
{"material": "amorphous SiO₂/largely crystalline HfO₂ with an oxide layer of 75% Ra and 25% Y", "family": "dipole layers between amorphous silica and largely crystalline hafnia", "design": {"dopant": "Ra", "codopant": "Y", "share": 25}, "added_cations_1e14_per_cm2": {"Ra": 5.44, "Y": 1.81}, "method": "Learned potentials made this structure. NEP89 quenched the two films, and PET-MAD relaxed them, and then, with every mass set to 25 u, melted the middle of the stack at 5000 K, held it at 3200 K for 4.5 ps, cooled it to 1400 K in 9 ps and then to 100 K, and relaxed it. r²SCAN at 500 eV (PAW, Γ point, dipole correction) then relaxed it for up to 12 steps, towards 0.12 eV/Å. Atoms tagged 0 stayed where the potentials put them, and those tagged 2 moved as one body. The undoped stacks' and crystalline oxides' values were calculated beforehand in the DFT code, with the same PAW files. A threshold shift is the vacuum step of a blank, which is the same stack with a layer of HfO₂, less this stack's.", "check_against_measurements": "This method missed its check: for six elements, differences between mean shifts were 0.32 V off, where 0.25 was allowed and predicting no change gives 0.44. That supports a large change's direction, and not its size. The other quantities are unchecked. No measured shift was compared for Ra. Measured with Y alone, in other stacks: −0.14 V for 0.1 nm of its oxide, and −0.22 V for 0.7 nm (Zheng et al., IEEE Transactions on Electron Devices, 2022).", "limits": "There is no silicon channel, gate metal or fixed charge, and the layer was put at the interface by hand. The potentials have no explicit long-range electrostatics. PET-MAD's energies favour large dipoles more than r²SCAN's do, so it probably exaggerates differences between layers. The slab's free faces can set its gap. The melt's height is fixed by an assumed volume for each oxide, which the added thickness mostly repeats.", "note": "This is one small glass. Its step scatters from glass to glass by 0.6 to 1.2 V, depending on the layer, so only the mean of many is a prediction. A state's shares are as the DFT code divides it among the atoms, and another division would give other shares.", "zero_of_the_shifts": "The blank only adds HfO₂ to HfO₂, which should shift nothing, yet its vacuum step lies 0.26 ± 0.05 V from that of the stack with no layer, for an unknown cause. So the zero of these shifts is unsure by about that much, and those from the blank were mostly more negative than the measured ones.", "threshold_shift_of_all_cells_V": {"mean": -0.952, "standard_error": 0.089, "cells": 128, "mean_from_the_stack_with_no_layer": -0.687}, "r2SCAN": {"vacuum_step_hafnia_less_silica_eV": -2.868, "slab_gap_eV": 3.228, "highest_filled_state_shares": {"O": 0.94, "Si": 0.04, "Hf": 0.0, "Y": 0.01, "Ra": 0.01}, "lowest_empty_state_shares": {"O": 0.42, "Si": 0.0, "Hf": 0.58, "Y": 0.0, "Ra": 0.0}, "threshold_shift_V": 1.092, "largest_force_left_eV_per_angstrom": 0.055, "dopants": {"Ra": {"effective_coordination_number": 6.37, "oxygen_bond_angstrom": 2.828, "share_of_its_oxygens_on_Si": 0.58, "share_of_its_oxygens_on_Hf": 0.55}, "Y": {"effective_coordination_number": 5.15, "oxygen_bond_angstrom": 2.209, "share_of_its_oxygens_on_Si": 0.64, "share_of_its_oxygens_on_Hf": 0.36}}, "Si_O_Si_bridges": 41, "oxygens_on_one_Si": 14, "O_O_bonds": 0}, "structure_from_the_learned_potentials": {"cell_angstrom": [10.5, 10.5, 30.0], "elements": "O O Si O Si Si Si O O O O Si O O O O O O O Si O Si O Si O Si Si O O Si O Si O O O O O Si O O Si O Si Si O O Si O O O O Si Si O O O Si O Si O O O O O O O O Si O Si Si O O O O O Hf O O Hf Hf Hf O O Hf O O O O O Hf O O Hf Hf Hf Hf O O O O O Hf O Hf O O O Hf O O O O O O O Hf Hf Hf Hf Hf O Hf Hf O O O O O O Hf O O Hf O O O Hf O O Hf O O O O O Y Ra Ra O Ra Ra O Ra O O O O Y Ra O", "tags": "10101110010010010110101010010010010000111011101000000100111001110110001011212111111121122221121212111121122121122222111111212111111121111221111111111111111111111", "positions_angstrom": [[3.567, 1.206, 9.769], [4.858, 1.587, 7.488], [4.896, 6.753, 9.383], [4.294, 5.002, 6.566], [1.426, 6.704, 13.262], [6.387, 1.708, 14.701], [2.773, 4.97, 11.048], [9.667, 4.363, 5.97], [8.791, 8.791, 8.114], [1.352, 5.295, 10.308], [9.619, 6.216, 7.634], [8.195, 3.984, 6.591], [4.007, 5.748, 10.304], [8.882, 0.385, 5.019], [7.023, 5.058, 6.235], [8.193, 2.663, 10.674], [2.601, 3.229, 5.754], [4.735, 7.882, 12.821], [9.211, 0.325, 9.675], [2.325, 1.642, 5.855], [9.781, 1.615, 16.82], [7.65, 1.052, 5.865], [3.293, 3.539, 11.515], [9.894, 7.629, 8.37], [6.163, 7.931, 14.943], [5.708, 5.776, 6.823], [1.197, 8.036, 6.094], [1.165, 10.076, 14.985], [0.794, 8.129, 7.692], [0.125, 5.529, 6.54], [5.705, 7.721, 10.408], [8.999, 10.402, 8.119], [2.305, 1.253, 7.458], [8.619, 7.386, 14.905], [0.942, 1.291, 5.112], [7.701, 0.554, 7.417], [5.988, 5.991, 8.41], [3.509, 1.893, 8.365], [5.593, 10.148, 11.644], [7.268, 8.3, 12.575], [7.373, 7.286, 13.881], [0.524, 9.231, 5.242], [5.805, 8.604, 11.775], [4.575, 7.935, 14.447], [9.623, 2.697, 19.827], [8.339, 3.732, 8.188], [2.318, 9.636, 13.955], [3.242, 3.494, 8.375], [4.696, 9.592, 6.931], [5.389, 7.23, 6.161], [7.774, 2.646, 5.812], [4.857, 0.524, 6.23], [4.173, 8.086, 6.839], [10.335, 2.778, 9.606], [3.883, 7.493, 8.332], [3.593, 0.827, 5.246], [8.969, 3.697, 9.649], [7.26, 5.796, 13.353], [10.478, 6.042, 10.738], [1.544, 5.079, 7.2], [6.196, 0.616, 5.331], [9.204, 5.091, 10.444], [2.555, 5.807, 12.499], [10.165, 7.427, 9.96], [0.556, 6.672, 5.473], [10.186, 1.345, 11.959], [2.696, 0.346, 13.016], [10.387, 0.167, 5.599], [2.803, 8.039, 5.978], [2.924, 4.26, 6.97], [9.566, 1.659, 10.561], [10.269, 0.291, 7.209], [4.999, 2.727, 21.935], [8.462, 0.969, 22.137], [6.122, 4.436, 23.157], [1.632, 2.653, 18.759], [1.847, 6.182, 24.134], [5.178, 6.2, 21.601], [5.345, 2.012, 13.537], [1.82, 6.212, 20.093], [7.534, 7.435, 16.839], [4.966, 2.886, 19.758], [6.918, 5.633, 16.371], [8.532, 7.886, 22.189], [9.532, 0.934, 23.912], [7.573, 6.248, 20.476], [4.857, 2.488, 17.865], [6.12, 0.936, 23.164], [8.318, 2.684, 24.259], [3.177, 7.934, 24.095], [7.01, 6.188, 22.539], [8.99, 4.449, 18.067], [1.585, 6.237, 18.176], [1.847, 9.68, 24.138], [4.11, 7.93, 22.244], [7.011, 2.685, 22.539], [1.138, 2.772, 20.641], [8.316, 6.178, 24.254], [7.572, 9.56, 20.556], [1.051, 3.798, 16.186], [9.87, 9.696, 19.413], [0.686, 4.705, 20.633], [9.534, 4.434, 23.899], [0.486, 7.714, 20.508], [10.484, 3.197, 17.721], [3.173, 0.932, 24.085], [0.096, 2.676, 23.196], [2.169, 9.753, 18.697], [7.01, 9.686, 22.542], [8.462, 4.351, 22.08], [2.69, 6.198, 22.257], [8.316, 9.68, 24.265], [0.095, 6.181, 23.198], [0.094, 9.68, 23.207], [6.12, 7.936, 23.166], [0.807, 4.429, 24.972], [4.125, 4.518, 22.353], [4.146, 0.878, 22.259], [5.624, 4.193, 16.863], [8.186, 4.306, 19.85], [5.18, 6.297, 19.363], [8.91, 7.264, 18.257], [9.532, 7.934, 23.908], [8.863, 7.981, 20.108], [3.175, 4.436, 24.084], [3.598, 7.506, 20.151], [3.748, 4.468, 20.266], [2.592, 9.62, 22.143], [6.135, 7.704, 18.338], [7.56, 0.946, 18.52], [7.983, 0.728, 16.599], [5.079, 9.651, 21.666], [0.807, 0.934, 24.981], [8.798, 0.801, 20.072], [7.034, 2.633, 20.485], [6.773, 3.117, 15.504], [5.942, 0.713, 15.943], [1.846, 2.681, 24.132], [0.806, 7.928, 24.979], [6.27, 4.503, 19.008], [1.302, 9.65, 20.374], [0.507, 0.874, 20.93], [3.89, 1.23, 20.254], [2.532, 2.75, 22.222], [3.673, 9.232, 14.88], [1.061, 6.288, 14.759], [2.541, 5.485, 16.313], [5.009, 4.673, 13.249], [9.207, 4.373, 14.358], [8.308, 9.36, 16.605], [4.869, 10.026, 18.402], [0.514, 8.519, 16.955], [7.912, 1.132, 14.444], [2.811, 1.737, 16.011], [0.06, 6.432, 12.331], [4.32, 5.623, 17.75], [4.055, 3.973, 15.647], [1.781, 8.296, 13.149], [4.124, 1.281, 11.742], [9.49, 9.886, 13.172], [3.848, 6.641, 14.969]]}, "structure_after_r2SCAN": {"cell_angstrom": [10.5, 10.5, 30.0], "elements": "O O Si O Si Si Si O O O O Si O O O O O O O Si O Si O Si O Si Si O O Si O Si O O O O O Si O O Si O Si Si O O Si O O O O Si Si O O O Si O Si O O O O O O O O Si O Si Si O O O O O Hf O O Hf Hf Hf O O Hf O O O O O Hf O O Hf Hf Hf Hf O O O O O Hf O Hf O O O Hf O O O O O O O Hf Hf Hf Hf Hf O Hf Hf O O O O O O Hf O O Hf O O O Hf O O Hf O O O O O Y Ra Ra O Ra Ra O Ra O O O O Y Ra O", "tags": "10101110010010010110101010010010010000111011101000000100111001110110001011212111111121122221121212111121122121122222111111212111111121111221111111111111111111111", "positions_angstrom": [[3.577, 1.161, 9.746], [4.858, 1.587, 7.488], [4.88, 6.718, 9.38], [4.294, 5.002, 6.566], [1.44, 6.542, 13.24], [6.43, 1.464, 14.703], [2.774, 4.873, 11.014], [9.667, 4.363, 5.97], [8.791, 8.791, 8.114], [1.349, 5.232, 10.29], [9.619, 6.216, 7.634], [8.195, 3.984, 6.591], [3.984, 5.706, 10.281], [8.882, 0.385, 5.019], [7.023, 5.058, 6.235], [8.157, 2.613, 10.612], [2.601, 3.229, 5.754], [4.799, 7.662, 12.818], [9.224, 0.301, 9.681], [2.325, 1.642, 5.855], [9.85, 1.33, 16.912], [7.65, 1.052, 5.865], [3.298, 3.432, 11.442], [9.894, 7.629, 8.37], [6.204, 7.755, 14.955], [5.708, 5.776, 6.823], [1.197, 8.036, 6.094], [1.211, 9.839, 14.964], [0.794, 8.129, 7.692], [0.125, 5.529, 6.54], [5.74, 7.637, 10.4], [8.999, 10.402, 8.119], [2.305, 1.253, 7.458], [8.66, 7.234, 14.892], [0.942, 1.291, 5.112], [7.701, 0.554, 7.417], [5.988, 5.991, 8.41], [3.509, 1.893, 8.365], [5.538, 9.994, 11.658], [7.301, 8.206, 12.587], [7.41, 7.154, 13.865], [0.524, 9.231, 5.242], [5.829, 8.464, 11.794], [4.622, 7.73, 14.435], [9.695, 2.422, 19.853], [8.339, 3.732, 8.188], [2.359, 9.427, 13.924], [3.242, 3.494, 8.375], [4.696, 9.592, 6.931], [5.389, 7.23, 6.161], [7.774, 2.646, 5.812], [4.857, 0.524, 6.23], [4.173, 8.086, 6.839], [10.332, 2.749, 9.625], [3.883, 7.493, 8.332], [3.593, 0.827, 5.246], [8.967, 3.662, 9.642], [7.294, 5.682, 13.314], [10.48, 5.987, 10.723], [1.544, 5.079, 7.2], [6.196, 0.616, 5.331], [9.195, 5.062, 10.416], [2.564, 5.631, 12.507], [10.189, 7.39, 9.955], [0.556, 6.672, 5.473], [10.125, 1.362, 12.002], [2.706, 0.177, 13.014], [10.387, 0.167, 5.599], [2.803, 8.039, 5.978], [2.924, 4.26, 6.97], [9.548, 1.638, 10.578], [10.269, 0.291, 7.209], [5.096, 2.456, 21.934], [8.569, 0.697, 22.114], [6.225, 4.154, 23.134], [1.736, 2.431, 18.799], [1.95, 5.9, 24.11], [5.277, 5.922, 21.586], [5.341, 1.757, 13.576], [1.897, 5.908, 20.055], [7.562, 7.213, 16.829], [5.066, 2.635, 19.72], [7.008, 5.394, 16.377], [8.643, 7.621, 22.175], [9.636, 0.651, 23.888], [7.714, 5.972, 20.493], [4.915, 2.288, 17.838], [6.224, 0.653, 23.141], [8.422, 2.401, 24.235], [3.28, 7.652, 24.072], [7.113, 5.906, 22.515], [9.094, 4.164, 18.052], [1.619, 5.895, 18.168], [1.951, 9.397, 24.114], [4.201, 7.651, 22.214], [7.114, 2.402, 22.516], [1.188, 2.501, 20.654], [8.42, 5.896, 24.231], [7.672, 9.285, 20.552], [1.086, 3.548, 16.145], [9.959, 9.428, 19.399], [0.738, 4.444, 20.669], [9.637, 4.152, 23.876], [0.572, 7.418, 20.481], [10.615, 2.926, 17.709], [3.276, 0.649, 24.062], [0.199, 2.394, 23.172], [2.253, 9.483, 18.683], [7.114, 9.403, 22.519], [8.572, 4.062, 22.076], [2.779, 5.911, 22.255], [8.419, 9.397, 24.241], [0.198, 5.899, 23.175], [0.198, 9.397, 23.184], [6.223, 7.653, 23.142], [0.911, 4.147, 24.948], [4.22, 4.241, 22.327], [4.253, 0.599, 22.226], [5.666, 3.955, 16.807], [8.285, 4.045, 19.817], [5.232, 6.051, 19.311], [8.94, 6.988, 18.249], [9.636, 7.652, 23.884], [8.984, 7.71, 20.077], [3.278, 4.153, 24.06], [3.659, 7.218, 20.151], [3.817, 4.199, 20.258], [2.68, 9.331, 22.126], [6.162, 7.471, 18.31], [7.582, 0.689, 18.519], [8.061, 0.478, 16.579], [5.176, 9.364, 21.669], [0.91, 0.652, 24.957], [8.859, 0.523, 20.018], [7.12, 2.382, 20.474], [6.814, 2.9, 15.46], [5.981, 0.501, 15.971], [1.949, 2.398, 24.108], [0.909, 7.646, 24.956], [6.348, 4.271, 19.01], [1.385, 9.363, 20.332], [0.619, 0.59, 20.922], [4.054, 0.951, 20.243], [2.625, 2.464, 22.208], [3.726, 9.043, 14.83], [1.103, 6.138, 14.751], [2.579, 5.227, 16.253], [5.07, 4.496, 13.186], [9.2, 4.291, 14.486], [8.365, 9.124, 16.657], [4.92, 9.816, 18.302], [0.526, 8.252, 16.898], [7.945, 0.867, 14.463], [2.94, 1.466, 15.781], [0.062, 6.328, 12.328], [4.354, 5.38, 17.74], [4.11, 3.776, 15.612], [1.832, 8.122, 13.076], [4.12, 1.138, 11.723], [9.623, 9.674, 12.995], [3.914, 6.444, 14.99]]}, "run_times": ["melt and quench of 2 cells with the learned potential PET-MAD, 64 runs (161 atoms): 4,298 to 8,013 s each on 4 vCPUs (AMD EPYC).", "r²SCAN relaxation, 128 runs (161 atoms): 317 to 2,439 s each on 16 vCPUs (AMD EPYC, Intel Xeon).", "HSE06 single point, 4 runs (161 atoms): 705 to 939 s each on 16 vCPUs (AMD EPYC, Intel Xeon)."]}